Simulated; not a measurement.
{"formula": "Co2GeAs", "space_group": "P2_1/c", "property": "electric field gradients and quadrupole couplings", "method": {"name": "r²SCAN", "program": "dft", "known_error": "In our tests on 74 crystals, 83 quadrupole couplings of various elements lay typically 10% from the measured ones, and within 25% four times in five, though small ones can be far off."}, "notes": ["The gradients are for atoms at rest. Vzz is the tensor's principal value of largest size. A coupling is the size of eQVzz/h, for the isotope's tabulated quadrupole moment Q (Stone, IAEA, INDC(NDS)-0833, 2021). A site's number counts its element's sites in the structure's order."], "caution": "Some of these results are doubtful; see the notes after them.", "values": {"sites": {"Co1": {"Vzz_1e21_V_per_m2": -0.9, "asymmetry": 0.86, "isotope": "59Co", "quadrupole_coupling_size_MHz": 9.11, "highest_NQR_line_MHz": 1.8}, "Co2": {"Vzz_1e21_V_per_m2": 1.97, "asymmetry": 0.89, "isotope": "59Co", "quadrupole_coupling_size_MHz": 20.0, "highest_NQR_line_MHz": 3.91}, "Ge": {"Vzz_1e21_V_per_m2": 7.93, "asymmetry": 0.93, "isotope": "73Ge", "quadrupole_coupling_size_MHz": 37.6, "highest_NQR_line_MHz": 5.8}, "As": {"Vzz_1e21_V_per_m2": -9.16, "asymmetry": 0.66, "Vzz_axis": "towards a neighbouring Co", "isotope": "75As", "quadrupole_coupling_size_MHz": 68.9, "highest_NQR_line_MHz": 36.8}}}, "structure": {"cell": {"a": 6.818, "b": 5.854, "c": 5.187, "beta": 90}, "sites": [["Co", "4e", 0.1169, 0.2035, 0.4973], ["Co", "4e", 0.3666, 0.7006, -0.0002], ["Ge", "4e", 0.3795, 0.0886, 0.197], ["As", "4e", 0.1296, 0.5773, 0.3044]], "relaxed_in": "r²SCAN", "starting_structure": "a calculated one from the Alexandria database"}, "ground_state": {"method": "r²SCAN", "program": "dft", "energy_above_hull_meV_per_atom": 0, "magnetic_order": "none"}, "notes_on_the_results": {"notes": ["By Löwdin's projections, As's p orbital along the axis of Vzz holds 1.27 electrons, and the two across it 1.16 each on average. These counts move charge from anions to cations, so they compare only between sites with like neighbours, and to about 0.03 electron. In our tests an imbalance of under 0.2 electron followed the gradient poorly.", "At Co1, Co2 and Ge, a coarser mesh of k-points may change the gradient by up to a quarter, or by 0.04 × 10²¹ V/m² where it is small.", "Where the asymmetry is near 1, Vzz's sign and axis say little."]}, "run_times": {"this_property": ["r²SCAN single point with electric field gradients, 2 runs (16 atoms): 39 s (420 k-points) and 69 s (864 k-points) on 16 vCPUs (Intel Xeon).", "r²SCAN single point (16 atoms, 420 k-points): 68 s on 16 vCPUs (Intel Xeon).", "Together these used 47 vCPU-minutes."]}}